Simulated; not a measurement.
{"formula": "K4CdF6", "space_group": "R-3c", "property": "spin–orbit splittings at the band edges", "method": {"name": "r²SCAN with spin–orbit coupling", "program": "dft", "known_error": "In our tests on 11 semiconductors with no atom heavier than tellurium, r²SCAN's split-off energies were typically 5% under the measured ones (in Carrier and Wei, arXiv:cond-mat/0403409), while its gaps are usually too narrow, and its spin splittings have had only one test against measurement (Sakano et al., arXiv:1205.3005)."}, "notes": ["The bands, and so the gap, were made self-consistent with spin–orbit coupling, with no atom moved.", "The crystal has an inversion, which with time reversal keeps every level twofold, so no band's spins are split.", "Coordinates of k are in the reciprocal axes of the conventional cell.", "The remaining notes are on the crystal's structure and ground state.", "The gap of a halide in r²SCAN is typically 25 to 35% too narrow, by our tests."], "structure": {"cell": {"a": 10.254, "c": 12.729}, "sites": [["K", "6a", 0, 0, 0.25], ["K", "18e", 0.3643, 0, 0.25], ["Cd", "6b", 0, 0, 0], ["F", "36f", 0.027, 0.1882, 0.3975]], "relaxed_in": "r²SCAN", "starting_structure": "a calculated one from the Alexandria database"}, "values": {"r²SCAN_gap_without_the_coupling_eV": 5.53, "r²SCAN_gap_with_the_coupling_eV": 5.53, "valence_top_at": "zone-boundary point k = (0, 0.5, 1)", "conduction_bottom_at": "Γ", "valence_spin_splitting_meV": 0, "valence_spin_splitting_coefficient_α_eV_Å": 0, "conduction_spin_splitting_meV": 0, "conduction_spin_splitting_coefficient_α_eV_Å": 0}, "ground_state": {"method": "r²SCAN", "program": "dft", "energy_above_hull_meV_per_atom": 4, "magnetic_order": "none"}, "notes_on_the_results": {"notes": ["Without the coupling, neither edge is a threefold level that lies clear of the other bands, so no split-off energy is given."]}, "run_times": {"this_property": ["r²SCAN+SOC single point with band energies (22 atoms, 32 k-points, with a search for the band edges over many further k-points): 23 s on 16 vCPUs (Intel Xeon)."]}}